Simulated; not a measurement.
{"formula": "ZnSe", "space_group": "F-43m", "property": "surface energy and band edges", "of": {"face": "(1 1 0)", "termination": "ZnSe, with ZnSe at 2.00 Å beneath it as cut"}, "method": {"name": "r²SCAN on a slab, with HSE06 for the band edges that are marked so", "program": "dft", "known_error": "In our tests on ten faces, ionisation energies were on average 0.4 eV off in HSE06 and 0.8 in r²SCAN, and up to 1.1 and 1.7 too low (MgO), and seven faces' affinities 0.3 and 0.4 eV off on average, and up to 0.9 and 1.2; the surface energy is untested."}, "notes": ["The cut breaks 8.8 Zn–Se (2.45 Å) bonds per nm², for the two new faces together.", "The slab is bare and stoichiometric. A learned potential (PET-OMat) chose its cut and starting positions, from which r²SCAN relaxed it, with its middle held. A reconstruction may have been missed.", "The remaining notes are on the crystal's structure and ground state.", "The gap in r²SCAN is typically 20 to 30% too narrow, by our tests."], "values": {"surface_energy_J_per_m2": 0.43, "ionisation_energy_eV": 5.92, "electron_affinity_eV": 4.06, "ionisation_energy_hse06_eV": 6.28, "electron_affinity_hse06_eV": 3.86, "gap_at_face_eV": 1.86, "tensile_surface_stress_averaged_over_directions_N_per_m": 0.3, "outer_atoms_move_out_from_slab_middle_A": {"Zn": -0.49, "Se": 0.16}}, "measured": ["The measured ionisation energy is 6.82 eV, on the (110) face (quoted by Chen and Pasquarello, Physical Review B, 2014).", "A measured value depends on the face, and on how clean and flat the surface was.", "Measured: electron affinity 4.12 eV ((110) face, photoemission ionisation energy minus band gap).", "Measured: ionisation energy 6.82 eV ((110) face, photothreshold).", "Measured: surface energy 0.6 J/m² ((110) face, fracture energy, fracture experiments)."], "structure": {"cell": {"a": 5.666}, "sites": [["Zn", "4a", 0, 0, 0], ["Se", "4c", 0.25, 0.25, 0.25]], "relaxed_in": "r²SCAN", "starting_structure": "a measured one from the Crystallography Open Database", "slab": {"atoms": 22, "thickness_A": 22.0, "surface_cell": {"a": 4.01, "b": 5.67, "gamma": 90.0}}}, "ground_state": {"method": "r²SCAN", "program": "dft", "energy_above_hull_meV_per_atom": 0, "magnetic_order": "none"}, "run_times": {"this_property": ["The learned potential PET-OMat, first guess at the structure, which DFT may not use (2 atoms): 12 s on 4 vCPUs (AMD EPYC).", "The learned potential PET-OMat, screening and relaxations of candidate slabs, 4 runs (at most 128 atoms): from 25 s (1 face) to 80 s (7 faces) on 16 vCPUs (AMD EPYC), summing to 3.4 min.", "r²SCAN relaxation in a fixed cell (16 atoms, 12 k-points, cell with vacuum, 3 steps): 1.9 min on 4 vCPUs (Intel Xeon Platinum 8488C).", "r²SCAN relaxation in a fixed cell, 2 runs (cell with vacuum, 3 steps): 44 s (22 atoms, 12 k-points) and 56 s (28 atoms, 9 k-points) on 16 vCPUs (AMD EPYC).", "r²SCAN relaxation in a fixed cell (20 atoms, 9 k-points, cell with vacuum, 3 steps): 4 s on one H100 GPU.", "r²SCAN single point, 10 runs: from 5 s (4 atoms, 144 k-points) to 2.2 min (28 atoms, 16 k-points, cell with vacuum) on 4 vCPUs, summing to 6.5 min.", "r²SCAN single point, 6 runs: from 12 s (2 atoms, 4,900 k-points) to 25 min (72 atoms, 42 k-points, cell with vacuum) on 16 vCPUs (AMD EPYC), summing to 38 min.", "r²SCAN single point with band energies, 2 runs (cell with vacuum): 39 s (22 atoms, 20 k-points, bands at 33 k-points) and 2.4 min (28 atoms, 16 k-points, bands at 28 k-points) on 16 vCPUs (AMD EPYC).", "r²SCAN single point with band energies, 2 runs (2 atoms, bands at 1 k-point): 1 s (6×6×6 k-mesh) and 1 s (5×5×5 k-mesh) on 4 vCPUs (AMD EPYC).", "HSE06 single point, 3 runs: from 3 s (2 atoms, 6×6×6 k-mesh) to 3.8 min (20 atoms, 9 k-points, cell with vacuum) on 16 vCPUs, summing to 5.0 min.", "Together these used 14 vCPU-hours and 4 s of an H100.", "These runs were for 4 cuts of its faces together."]}}